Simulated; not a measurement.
{"formula": "Rb2KMnH6", "space_group": "Fm-3m", "property": "orbital make-up of the electronic states", "method": {"name": "r²SCAN, with Löwdin's projections of the states", "program": "our DFT code", "known_error": "In our tests on 61 crystals, our DFT code and VASP agreed within 0.05 eV on a centre and 1 point on a share nine times in ten, but another choice of orbitals often changes a share by 10 to 60% of itself, and typically moves a centre by 0.1 eV, or by 0.3 for an early metal's d and 0.7 for a metal's p."}, "notes": ["Our DFT code projects the states on free atoms' orbitals, made orthogonal by Löwdin's method, and our own script averages over energy, so counts and shares are approximate.", "A shell's centre is the mean energy of the middle 80% of its filled states, over all its element's atoms, and its marks are the means around their 10% and 90% points. Its count includes its share of the bonds, so a formally empty shell has one too.", "Energies are from the valence-band top, and states are counted down to −12 eV, or −17 for Rb 4p and K 3p. A shell may have gaps between its marks, so its centre is a mean and needn't be a level. Weight in a distant band can pull a mark far out, and the centre too.", "The shares of the highest filled and the lowest empty state are means over any states that are degenerate with them. Those within 0.3 eV can differ, since a flatter band nearby can outweigh that state.", "The rest of the states lies in shells that aren't named, such as most elements' outer s, or in no orbital, as between the atoms. Most metals' empty p shells aren't projected on, so their neighbours' counts and shares take in part of that weight.", "These states are calculated without spin–orbit coupling, which would split Rb 4p.", "The remaining notes are on the crystal's structure and ground state.", "r²SCAN can choose the wrong magnetic order, or give one to a crystal that really has none."], "caution": "The crystal's structure or ground state is in some doubt; see the notes after the results.", "structure": {"cell": {"a": 8.546}, "sites": [["Rb", "8c", 0.25, 0.25, 0.25], ["K", "4a", 0, 0, 0], ["Mn", "4b", 0.5, 0.5, 0.5], ["H", "24e", 0.3041, 0, 0]], "relaxed_in": "r²SCAN", "starting_structure": "a calculated one from the Alexandria database"}, "values": {"filled_shells": {"Rb 4p": {"electrons_per_atom": 6.0, "centre_eV": -12.61, "lower_mark_eV": -12.8, "upper_mark_eV": -12.5}, "K 3p": {"electrons_per_atom": 6.0, "centre_eV": -15.93, "lower_mark_eV": -16.0, "upper_mark_eV": -15.9}, "Mn 3d": {"electrons_per_atom": 5.7, "centre_eV": -2.63, "lower_mark_eV": -4.3, "upper_mark_eV": -0.2}, "H 1s": {"electrons_per_atom": 1.4, "centre_eV": -3.89, "lower_mark_eV": -5.9, "upper_mark_eV": -3.3}}, "shares_within_0.3_eV_of_the_valence_band_top_percent": {"Mn 3d": 93, "the rest": 6}, "shares_within_0.3_eV_of_the_conduction_band_bottom_percent": {"Mn 3d": 69, "H 1s": 3, "the rest": 29}, "shares_of_the_highest_filled_state_percent": {"Mn 3d": 96, "the rest": 4}, "shares_of_the_lowest_empty_state_percent": {"Mn 3d": 61, "the rest": 39}, "other_spins_edge_below_the_valence_band_top_eV": 1.4, "other_spins_edge_above_the_conduction_band_bottom_eV": 0.16, "top_and_bottom_have_opposite_spins": false}, "ground_state": {"method": "r²SCAN", "program": "our DFT code", "energy_above_hull_meV_per_atom": 10, "magnetic_order": "ferromagnetic", "kind_of_order_is_decided_in_this_method": false}, "notes_on_the_results": {"notes": ["The highest energy at which Rb 4p holds most of the states is −12.40 eV, and the next band begins 5.40 eV above that. The highest energy at which K 3p holds most of the states is −15.90 eV, and the next band begins 3.05 eV above that.", "The remaining notes are on the crystal's structure and ground state.", "The magnetic order is undecided, since no other order was obtained on this structure.", "A distortion to a lower symmetry strains the crystal by up to 0.3% and shifts atoms by up to 0.01 Å, which is averaged out in the structure that is given.", "Without a U, the gap in r²SCAN of a compound with moments on an open d shell can be several times too narrow."]}, "run_times": {"this_property": ["Our DFT code, r²SCAN single point with density of states (20 atoms, 100 k-points, 567-point k-mesh for the density of states, spin-polarised): 44 s on 16 vCPUs (Intel Xeon)."]}}